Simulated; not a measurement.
{"formula": "ThSe4Br6", "space_group": "P-1", "property": "orbital make-up of the electronic states", "method": {"name": "r²SCAN+rVV10, with Löwdin's projections of the states", "program": "our DFT code", "known_error": "In our tests on 61 crystals, our DFT code and VASP agreed within 0.05 eV on a centre and 1 point on a share nine times in ten, but another choice of orbitals often changes a share by 10 to 60% of itself, and typically moves a centre by 0.1 eV, or by 0.3 for an early metal's d and 0.7 for a metal's p."}, "notes": ["Our DFT code projects the states on free atoms' orbitals, made orthogonal by Löwdin's method, and our own script averages over energy, so counts and shares are approximate.", "A shell's centre is the mean energy of the middle 80% of its filled states, over all its element's atoms, and its marks are the means around their 10% and 90% points. Its count includes its share of the bonds, so a formally empty shell has one too.", "Energies are from the valence-band top, and states are counted down to −12 eV, or −17 for Th 6d, Se 4p and Br 4p. A shell may have gaps between its marks, so its centre is a mean and needn't be a level. Weight in a distant band can pull a mark far out, and the centre too.", "The shares of the highest filled and the lowest empty state are means over any states that are degenerate with them. Those within 0.3 eV can differ, since a flatter band nearby can outweigh that state.", "In reality the 5f states of Th are much changed by spin–orbit coupling and by correlation, which are left out, so their figures are only a rough guide.", "The rest of the states lies in shells that aren't named, such as most elements' outer s, or in no orbital, as between the atoms. Most metals' empty p shells aren't projected on, so their neighbours' counts and shares take in part of that weight.", "The d shell of Th is wide enough to take in part of the neighbours' states, so its weight in the filled states can be too high.", "The f shell of Th is empty in the free atom, so its count is mixed in from other states, and its weight in the filled states depends much on the projection.", "These states are calculated without spin–orbit coupling, which would split Br 4p, Se 4p, Th 5f and Th 6d."], "caution": "The crystal's structure or ground state is in some doubt; see the notes after the results.", "values": {"filled_shells": {"Th 6d": {"electrons_per_atom": 2.1, "centre_eV": null, "lower_mark_eV": null, "upper_mark_eV": -1.1}, "Th 5f": {"electrons_per_atom": 0.6, "centre_eV": -0.98, "lower_mark_eV": -1.7, "upper_mark_eV": -0.5}, "Se 4p": {"electrons_per_atom": 3.8, "centre_eV": null, "lower_mark_eV": null, "upper_mark_eV": -0.7}, "Br 4p": {"electrons_per_atom": 5.3, "centre_eV": -1.35, "lower_mark_eV": -2.6, "upper_mark_eV": -0.5}}, "shares_within_0.3_eV_of_the_valence_band_top_percent": {"Br 4p": 59, "Se 4p": 37, "Th 6d": 1, "Th 5f": 1, "the rest": 1}, "shares_within_0.3_eV_of_the_conduction_band_bottom_percent": {"Se 4p": 90, "Br 4p": 8, "Th 6d": 1, "the rest": 1}, "shares_of_the_highest_filled_state_percent": {"Br 4p": 53, "Se 4p": 42, "Th 5f": 3, "the rest": 1}, "shares_of_the_lowest_empty_state_percent": {"Se 4p": 94, "Br 4p": 3, "Th 6d": 1, "the rest": 2}}, "structure": {"cell": {"a": 6.835, "b": 7.07, "c": 7.745, "alpha": 93.01, "beta": 99.65, "gamma": 100.27}, "sites": [["Th", "1a", 0, 0, 0], ["Se", "2i", 0.3038, 0.5402, 0.3623], ["Se", "2i", 0.371, 0.2902, 0.5305], ["Br", "2i", 0.0736, 0.8211, 0.6805], ["Br", "2i", 0.197, 0.3595, 0.9199], ["Br", "2i", 0.3718, 0.9339, 0.1929]], "relaxed_in": "r²SCAN+rVV10", "starting_structure": "a calculated one from the Open Quantum Materials Database"}, "ground_state": {"method": "r²SCAN+rVV10", "program": "our DFT code", "energy_above_hull_meV_per_atom": 18, "magnetic_order": "none"}, "notes_on_the_results": {"notes": ["Part of Th 6d lies far down, among the s bands, which pull its lower mark down to −13.7 eV, and can pull its centre too, which comes out at −3.40 eV, so neither is given as a value.", "Part of Se 4p lies far down, among the s bands, which pull its lower mark down to −8.1 eV, and can pull its centre too, which comes out at −3.23 eV, so neither is given as a value.", "The remaining notes are on the crystal's structure and ground state.", "In our tests on crystals of molecules, so narrow a gap in r²SCAN+rVV10 was typically 25 to 40% narrower than HSE06's, which may itself be too narrow."]}, "run_times": {"this_property": ["Our DFT code, r²SCAN+rVV10 single point with density of states (11 atoms, 4×4×4 k-mesh, 576-point k-mesh for the density of states): 92 s on 16 vCPUs (Intel Xeon)."]}}